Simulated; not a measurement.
{"formula": "BaCaZnS3", "space_group": "Cmcm", "property": "refractive index and optical absorption", "method": {"name": "r²SCAN by independent particles, moved to HSE06's gap, without excitons, local fields, phonons or spin–orbit coupling", "program": "dft", "known_error": "In our tests on 54 crystals with direct gaps over 1.2 eV, it missed the refractive index measured below the gap by 3% on average, while Abbe numbers were about a quarter too high, and absorption near the edge was often only half the measured."}, "notes": ["The onsets share the error of HSE06's gap. In our tests on 150 semiconductors to which it gave 1 to 4 eV, HSE06 missed the measured gap by 0.3 eV on average, and was up to about 1 eV too narrow in ionic ones.", "Coordinates of k are in the reciprocal axes of the conventional cell.", "The remaining notes are on the crystal's structure and ground state.", "The gap in r²SCAN is typically 20 to 30% too narrow, by our tests."], "values": {"refractive_index_at_long_wavelengths": 2.2, "electronic_permittivity": 4.82, "refractive_index_at_589_nm": 2.28, "refractive_index_at_589_nm_by_polarisation": {"along a": 2.3, "along b": 2.28, "along c": 2.27}, "birefringence_at_long_wavelengths": 0.028, "birefringence_at_589_nm": 0.032, "abbe_number": 19, "onset_of_direct_absorption_at_1_per_μm_eV": 3.76, "onset_above_band_gap_eV": 0.63, "onset_of_direct_absorption_at_10_per_μm_eV": 4.69, "direct_absorption_at_589_nm_per_μm": 0, "efficiency_of_an_ideal_solar_cell_0.5_μm_thick_by_direct_absorption_percent": 0.8}, "structure": {"cell": {"a": 4.081, "b": 13.657, "c": 10.604}, "sites": [["Ba", "4c", 0, 0.2538, 0.25], ["Ca", "4a", 0, 0, 0], ["Zn", "4c", 0, 0.5349, 0.25], ["S", "4c", 0, 0.935, 0.25], ["S", "8f", 0, 0.3671, 0.5731]], "relaxed_in": "r²SCAN", "starting_structure": "a calculated one from the Open Quantum Materials Database"}, "ground_state": {"method": "r²SCAN", "program": "dft", "energy_above_hull_meV_per_atom": 23, "magnetic_order": "none"}, "notes_on_the_results": {"notes": ["Every transition is moved up by 0.58 eV, which makes the least direct gap 3.29 eV, as in HSE06. The band gap in HSE06 is 3.14 eV, and without phonons nothing is absorbed between the two.", "The transition across r²SCAN's least direct gap, at the zone-boundary point k = (0, 1, 0), is weak: its Kane energy 2|p|²/m is 0.23 eV, as a mean over polarisations (0.00 along a, 0.00 along b and 0.70 along c). The first transition at that point whose mean Kane energy is 1 eV or more lies 1.05 eV higher.", "Direct absorption that is under 1 per μm, but can still matter in a thick piece, begins at the least direct gap of 3.29 eV.", "Some polarisation reaches 1 per μm at 3.49 eV, and at 3.83 eV all of them do, a spread of 0.34 eV. By axis, it is first reached at 3.77 eV along a, 3.83 eV along b and 3.49 eV along c.", "Up to 10 eV, the mean ε₂, smoothed, has a peak of 9.2 at 6.3 eV.", "Sunlight (AM1.5G) offers 1.2 mA/cm² above the band gap of 3.14 eV, of which a film 500 nm thick on a mirror, with no reflection at its front, absorbs 0.3 by direct transitions. With only the radiative loss of a perfect absorber with that gap, a film's efficiency would be 0.8%."]}, "run_times": {"this_property": ["HSE06 single point (12 atoms, 48 k-points): 17 s on 16 vCPUs (AMD EPYC).", "r²SCAN single point with independent-particle optics, 2 runs (12 atoms, 81 k-points): 30 s (1 k-point for the optics, 45 empty bands) and 5.8 min (75 empty bands) on 4 vCPUs (AMD EPYC).", "Together these used 30 vCPU-minutes."]}}